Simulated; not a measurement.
{"title": "A matched pair for the selective deposition of Ru: Ru(tmm)(CO)₃, with BuSH as the inhibitor, on Ru(0001) and on fluorinated HfO₂", "precursor": "Ru(tmm)(CO)₃ [tricarbonyl(trimethylenemethane)ruthenium]", "inhibitor": "BuSH [butanethiol]", "co-reactant": "H₂ [hydrogen]", "series": ["Selective deposition: Ru(tmm)(CO)₃ [tricarbonyl(trimethylenemethane)ruthenium], after BuSH [butanethiol], on two surfaces. The first is bare Ru(0001), and the second is each member in turn"], "method": "Plane-wave PAW DFT, on periodic slabs. Learned potentials quenched any glass and proposed the poses and paths, and r²SCAN+rVV10 refined the lowest, so it gives the structures, bond lengths and charges. The other functionals' energies are single points on those structures, with hybrids only where the slab has a gap. A lower pose or path may exist, and only a few sorts of first reaction were searched. On a layer those were up to three sorts at what is left of the surface, and one attack on the inhibitor.", "known_errors": "Such calculations failed our test of whether they predict a measured selectivity. A kinetic rule, which we fixed beforehand, turned their energies into a call of growth on one surface, on the other, or with no selectivity. It was right for 22 of 50 published cases (44%), where always saying “no selectivity” is right for 25. Of the 25 selective cases it got 6 and had 3 backwards, and it called 9 of the other 25 selective. Where all the functionals agreed it was right for 19 of 38. On 24 further cases it got 11, as does that same guess. This tests the slabs, the energies and that rule together, and says nothing of any one energy's accuracy. The simpler comparisons of rates that are given here weren't tested themselves, and neither they nor the methods' agreement should be read as a forecast of whether or where a film grows. Each surface is one small, ideal patch, which is taken to stay as it is. A rate is that of the most reactive site that was found, however scarce, so a face with few such sites can seem as reactive as one with many. Steps, grain boundaries, dirt, later reactions, the precursor's decomposition in the gas and the growth of nuclei are left out, so a ratio of first steps' rates isn't a film's selectivity. This method's transition states missed our check against measurements: r²SCAN+rVV10 put 18 of 19, mostly of small molecules on silicon and metals, lower against the gas than experiments do, and was off by 0.38 eV on average (76% of their mean size, or 3.7 decades in a rate at 250 °C), and rev-vdW-DF2 by 0.30 eV (59%). A second check judged r²SCAN+rVV10's mean errors by pass marks that we fixed beforehand. Its measurements are mostly of small molecules, and its desorptions mostly of weakly bound ones, near 200 K. The 55 free-energy barriers to desorption from metals were 22% off, mostly too high, which passes, but is no better than guessing one value for all (rev-vdW-DF2 was 30% off, mostly too low, and misses). Without Au and Ag r²SCAN+rVV10's error is 32%, which would miss. The 31 on bare oxides and graphite were 18% off, which passes (rev-vdW-DF2 was 29% off, and misses). The 20 prefactors of desorption were 1.5 decades off, mostly too high, which only just passes, but is no better than guessing one value for all. The 16 free-energy barriers to a first reaction on metals were 26% off, mostly too low, which misses (rev-vdW-DF2 was 26% off, mostly too low, and misses). The 14 free-energy barriers to a layer's decomposition on metals were 51% off, mostly too high, which misses, and is no better than guessing one value for all (rev-vdW-DF2 was 50% off, and misses). The worst was four times too high, in a perfect layer that left its fragments no free site, and 3 more layers gave no value. The 10 chances that a precursor reacts at a collision were 4.2 decades off, too high in 8, which misses, and is no better than guessing one value for all (rev-vdW-DF2 was 4.0 decades off, too high in 8, and misses). About half of those references are our estimates from the dose that saturates a face, whereas the calculation is for its best site. The 12 chances that H₂ or CH₄ reacts at a collision with a metal were 1.6 decades off, too high in 12, which passes (rev-vdW-DF2 was 1.0 decades off, too high in 10, and passes). The 43 full layers' densities were 27% off, which misses. On metals the outcome was right for 42 of 43 molecules that react on heating, and 18 of 27 that leave whole, which misses. Another 5 of its slowest cases hadn't ended. No rate was checked for a precursor of Mo, Ru or Hf, on a native oxide, or for any precursor on a layer. The fluorinated HfO₂ slab isn't in its lowest form. The values here count from the slab as it was prepared, unless they say otherwise.", "definitions": "Energies are electronic ones, in eV, with no zero-point term. A binding energy, a top and a reaction energy count from the surface and the molecule apart, and are negative where they lie lower. A reaction's top is its highest saddle, or what stands in for one, and its products may lie higher still. Its barrier is that top above the whole molecule's bound state, as it's given. No barrier was searched between that state and the gas or a path's start, so the desorption barrier is taken as the binding's size. A reaction's values are those of the site where its path was followed, and its product may lie lower at another. A table of the fastest reaction's rates takes each method's own fastest at each temperature. But on a layer each reaction's way in from the gas was followed too, and gives the top where it's the harder step. A layer's loss counts from the intact layer, with any co-reactant apart. It's that of one of the better-held molecules, so a weaker one may go sooner, and the last ones later. A method that has no value for it is given r²SCAN+rVV10's in the fates. Those and the uptakes are a freshly dosed layer's, before any co-reactant. A star marks what is bound to the surface, and ·H a molecule or ligand that has taken up a hydrogen.", "rates": {"about": "Rates are by transition-state theory, from each named method's energies on r²SCAN+rVV10's structures, with a value for each temperature. The spread is the range of the methods' logarithms. rev-vdW-DF2 and optB88-vdW are close kin, so their agreement shows little. Gases are ideal, with their translation, rigid rotation, symmetry number and spin. Calculated vibrations are r²SCAN+rVV10's harmonic ones, of the whole molecule and of the surface's light atoms that it engages. A small imaginary one counts as real, and any under 50 cm⁻¹ is raised to that. Estimated vibrations come from a rule of ours, which turns a gas's rigid motions into soft vibrations and is fitted to calculated ones, so their prefactors are only typical ones. On 919 calculated states, most of them outside that fit, it misses the free energy's thermal part by 12% on average (about 13-fold in a rate at 280 °C), and by far more with bulky ligands, so it's shifted to match a like calculated state where there is one. For a bulky precursor that is bonded or reacting on an insulator's layer, that shift instead comes from fits of ours to how tightly its structure is held, made on about 4,000 calculated states. With each face left out in turn, they miss those states' thermal part by 5% on average (about threefold in a rate at 250 °C). They're less sure in the most crowded states, and at a top that is no saddle. On a conductor's layer the same fits are used, and are less sure, since they were made on insulators. They're corrected there by half of their mean miss on the clean face, for that precursor or else for others. Every site is taken to cover 0.2 nm², to match the calculated one, to ignore its neighbours and to trap each molecule that strikes it while it's empty. Desorption follows from that by detailed balance. “At once” marks a constant over kT/h, about 10¹³ s⁻¹, where this theory fails and no spread is given. A reaction's rate is how fast an unreacted site is converted for good, if that were its only reaction. A product can fall back until its by-product leaves, or until a further step uses it up, which is assumed to take a second. Only the time that a site spends unreacted is counted, so a rate can exceed that step's. A layer's group that leaves as a molecule counts as lost only once it's in the gas. An H atom that splits off an arriving molecule on a metal is assumed not to return. The rate includes the wait for a molecule, so it can't exceed the collisions, and methods that all reach that limit may still differ on the barrier. Tunnelling, other conformers and a weakly bound molecule's free gliding are left out, so the spread isn't the whole error. These are single steps on an ideal face, and not rates of growth.", "celsius": [150, 250, 350], "pressures_Pa": {"precursor": 10, "inhibitor": 100, "co-reactant": 100}}, "surfaces": {"Ru(0001)": {"is": "bare Ru(0001)", "work_function_eV": {"r²SCAN+rVV10": 5.15}}, "fluorinated HfO₂": {"is": "amorphous HfO₂ with 6.7 F per nm²", "note": "This is one patch of 1.2 nm² of one glass, whose sites differ from each other and from other patches'.", "slab's_band_edges_from_the_vacuum_eV": {"r²SCAN+rVV10": {"highest_filled": -7.09, "lowest_empty": -2.74}, "HSE06-D3(BJ)": {"highest_filled": -7.78, "lowest_empty": -2.33}}}}, "precursor_on_the_clean_surfaces": {"Ru(0001)": {"cell": "1.01 nm², 64 atoms before the gas, 3×3 k-points and 540 eV", "doubts": ["Some of these results are doubtful; see the notes after them."], "whole_molecule": {"held_by": "10 bonds between its C and the face's Ru, 3 bonds between its Ru and the face's Ru and 1 bond between its O and the face's Ru", "shortest_distances_Å": {"its C to the face's Ru": 2.0, "its Ru to the face's Ru": 2.66, "its O to the face's Ru": 2.19}, "its_most_stretched_bond": "Ru–C, by 61%", "bader_charge_of_the_bound_molecule_e": -1.39, "binding_energy_eV": {"r²SCAN+rVV10": -4.17, "rev-vdW-DF2": -3.54, "optB88-vdW": -3.2, "spread": "0.97 eV (23%)"}, "vibrations": "calculated", "desorption": {"log10_prefactor_per_second_at_250_C": 18.9, "log10_rate_constant_per_second": {"r²SCAN+rVV10": [-32.3, -22.5, -15.8], "rev-vdW-DF2": [-24.7, -16.3, -10.7], "optB88-vdW": [-20.7, -13.1, -8.0], "spread": [11.6, 9.4, 7.8]}}}, "fastest_reaction_by_r²SCAN+rVV10_at_250_C": {"equation": "Ru(tmm)(CO)₃ → C₇H₅O₃Ru* + H*, by C–H scission", "doubts": ["Its top is the highest structure on the lowest way through all that DFT's search calculated, and may be no true saddle.", "Some of these results are doubtful; see the notes after them."], "sort": "scission of one of its C–H bonds", "lengths_at_its_top_Å": {"C–H, parting": 1.57}, "bader_charge_of_the_gas's_atoms_at_its_end_e": -1.74, "reaction_energy_eV": {"r²SCAN+rVV10": -4.55, "rev-vdW-DF2": -3.88, "optB88-vdW": -3.49, "spread": "1.06 eV (23%)"}, "vibrations": "calculated", "log10_prefactor_per_second_at_250_C": 13.1, "notes_on_the_results": {"doubts": ["An approximate top stands in for its transition state, so its rate is rough."]}}, "other_reactions": [{"equation": "Ru(tmm)(CO)₃ → Ru(tmm)(CO)₂* + CO*", "doubts": ["Some of these results are doubtful; see the notes after them."], "r²SCAN+rVV10": {"reaction_energy_eV": -4.26}, "notes_on_the_results": {"doubts": ["At 250 °C its product mostly falls back.", "Its top has no imaginary vibration among the atoms that were moved, so it's very flat, or needs more of the face to move.", "Its reaction energy is that of a lower form of the product, to which no way was calculated."]}}], "notes_on_the_results": {"doubts": ["The bound molecule has a bond far longer than in the gas (Ru–C, by 61%), so it's only loosely called whole. Its binding, and the barriers that count from it, are those of a molecule that has already opened or partly come apart."]}}, "fluorinated HfO₂": {"cell": "1.19 nm², 97 atoms before the gas, 1×1 k-points and 570 eV", "whole_molecule": {"held_by": "1 bond between its O and the face's Hf", "shortest_distances_Å": {"its O to the face's Hf": 2.44}, "bader_charge_of_the_bound_molecule_e": 0.04, "binding_energy_eV": {"r²SCAN+rVV10": -1.08, "rev-vdW-DF2": -0.8, "optB88-vdW": -1.08, "HSE06-D3(BJ)": -1.14, "ωB97M-V": -1.09, "spread": "0.34 eV (31%)"}, "vibrations": "calculated", "desorption": {"log10_prefactor_per_second_at_250_C": 17.7, "log10_rate_constant_per_second": {"r²SCAN+rVV10": [6.1, 8.4, 9.8], "rev-vdW-DF2": [9.4, 11.0, 12.1], "optB88-vdW": [6.1, 8.3, 9.8], "HSE06-D3(BJ)": [5.4, 7.8, 9.3], "ωB97M-V": [6.0, 8.2, 9.7], "spread": [4.0, 3.2, 2.8]}}}, "fastest_reaction_by_r²SCAN+rVV10_at_250_C": {"equation": "Ru(tmm)(CO)₃ → Ru(tmm)(CO)₂* + CO", "sort": "loss of its CO to the gas", "lengths_at_its_top_Å": {"Ru–C, parting": 2.64, "Ru–F, forming": 2.66}, "reaction_energy_with_the_by_product_in_the_gas_eV": {"r²SCAN+rVV10": 0.81, "rev-vdW-DF2": 1.03, "optB88-vdW": 0.77, "HSE06-D3(BJ)": 0.75, "ωB97M-V": 0.66, "spread": "0.37 eV (46%)"}, "desorption_barrier_of_the_by_product_eV": {"r²SCAN+rVV10": 0.27, "rev-vdW-DF2": 0.16, "optB88-vdW": 0.24, "HSE06-D3(BJ)": 0.1, "ωB97M-V": 0.16, "spread": "0.17 eV (63%)"}, "vibrations": "calculated", "log10_prefactor_per_second_at_250_C": 12.8}}}, "inhibitor_on_the_clean_surfaces": {"Ru(0001)": {"cell": "1.01 nm², 64 atoms before the gas, 3×3 k-points and 510 eV", "whole_molecule": {"held_by": "2 bonds between its S and the face's Ru", "shortest_distances_Å": {"its S to the face's Ru": 2.3}, "bader_charge_of_the_bound_molecule_e": -0.01, "binding_energy_eV": {"r²SCAN+rVV10": -2.08, "rev-vdW-DF2": -1.77, "optB88-vdW": -1.71, "spread": "0.37 eV (18%)"}, "vibrations": "calculated", "desorption": {"log10_prefactor_per_second_at_250_C": 18.3, "log10_rate_constant_per_second": {"r²SCAN+rVV10": [-5.8, -1.2, 1.9], "rev-vdW-DF2": [-2.1, 1.8, 4.5], "optB88-vdW": [-1.4, 2.4, 4.9], "spread": [4.4, 3.6, 3.0]}}}, "fastest_reaction_by_r²SCAN+rVV10_at_250_C": {"equation": "BuSH → SBu* + H*, by S–H scission", "sort": "scission of its S–H bond", "lengths_at_its_top_Å": {"S–H, parting": 1.4}, "bader_charge_of_the_gas's_atoms_at_its_end_e": -0.54, "reaction_energy_eV": {"r²SCAN+rVV10": -3.55, "rev-vdW-DF2": -3.14, "optB88-vdW": -3.02, "spread": "0.53 eV (15%)"}, "vibrations": "calculated", "log10_prefactor_per_second_at_250_C": 12.3}, "other_reactions": [{"equation": "BuSH → C₄H₉S* + H*, by C–H scission", "doubts": ["Some of these results are doubtful; see the notes after them."], "r²SCAN+rVV10": {"reaction_energy_eV": -2.51}, "notes_on_the_results": {"doubts": ["Its reaction energy is that of a lower form of the product, to which no way was calculated."]}}]}, "fluorinated HfO₂": {"cell": "1.19 nm², 97 atoms before the gas, 1×1 k-points and 570 eV", "doubts": ["Some of these results are doubtful; see the notes after them."], "whole_molecule": {"held_by": "1 bond between its S and the face's Hf", "shortest_distances_Å": {"its S to the face's Hf": 2.79}, "bader_charge_of_the_bound_molecule_e": 0.13, "binding_energy_eV": {"r²SCAN+rVV10": -1.41, "rev-vdW-DF2": -1.18, "optB88-vdW": -1.4, "HSE06-D3(BJ)": -1.51, "ωB97M-V": -1.39, "spread": "0.33 eV (23%)"}, "vibrations": "calculated", "desorption": {"log10_prefactor_per_second_at_250_C": 18.0, "log10_rate_constant_per_second": {"r²SCAN+rVV10": [2.7, 5.7, 7.6], "rev-vdW-DF2": [5.4, 7.9, 9.5], "optB88-vdW": [2.9, 5.8, 7.7], "HSE06-D3(BJ)": [1.5, 4.7, 6.8], "ωB97M-V": [3.0, 5.9, 7.8], "spread": [3.9, 3.2, 2.7]}}}, "fastest_reaction_by_r²SCAN+rVV10_at_250_C": {"equation": "F* + BuSH → SBu* + HF", "sort": "condensation of its S–H with the face's F", "lengths_at_its_top_Å": {"H–S, parting": 2.56, "H–F, forming": 0.94, "S–Hf, forming": 2.88}, "desorption_barrier_of_the_by_product_eV": {"r²SCAN+rVV10": 1.19, "rev-vdW-DF2": 1.07, "optB88-vdW": 1.14, "HSE06-D3(BJ)": 1.03, "ωB97M-V": 1.09, "spread": "0.16 eV (13%)"}, "vibrations": "calculated", "log10_prefactor_per_second_at_250_C": 12.7, "notes_on_the_results": {"doubts": ["Bonds other than its own changed too, and the energies include that."]}}, "other_reactions": [{"equation": "BuSH → SBu* + H*, by S–H scission", "r²SCAN+rVV10": {"reaction_energy_eV": -0.6}, "notes_on_the_results": {"doubts": ["At 250 °C its product mostly falls back."]}}], "notes_on_the_results": {"doubts": ["The face has rearranged under the bound molecule, in that 1 of its Hf–F bonds parted. The binding includes that, and no barrier to it was searched for."]}}}, "inhibitor_layers": {"Ru(0001)": {"form": "a layer of C₄H₉S from BuSH, held by S–Ru bonds (BuSH → C₄H₉S* + ½ H₂)", "molecules_in_the_cell": 9, "molecules_per_nm2": 5.7, "height_Å": 7.7, "bonds_to_the_face": {"S–Ru": {"for_each_molecule": 2.8, "mean_Å": 2.37}}, "share_of_the_face_hidden_from_above": 0.99, "widest_opening_from_above_Å": 0.2, "widest_opening_with_one_missing_Å": 2.3, "energy_of_adding_the_first_eV": {"r²SCAN+rVV10": -2.93, "rev-vdW-DF2": -2.64, "optB88-vdW": -2.6, "spread": "0.33 eV (11%)"}, "loss_by_heat": {"equation": "C₄H₉S* → C₄H₉* + S*", "doubts": ["Some of these results are doubtful; see the notes after them."], "reaction_energy_eV": {"r²SCAN+rVV10": 0.16, "rev-vdW-DF2": 0.11, "optB88-vdW": 0.09, "spread": "0.07 eV (44%)"}, "vibrations": "calculated and estimated", "log10_rate_of_crossing_its_top_per_molecule_per_second": {"r²SCAN+rVV10": [4.7, 6.3, 7.4], "rev-vdW-DF2": [5.4, 6.8, 7.8], "optB88-vdW": [5.0, 6.5, 7.6], "spread": [0.7, 0.5, 0.4]}, "notes_on_the_results": {"doubts": ["By r²SCAN+rVV10 at 250 °C its product mostly falls back, so its rate of crossing is an upper limit on its decomposing by this path.", "In C₄H₉S* → C₄H₉* + S* nothing was followed to the gas. Its products were reached by no joined path, and may still lie far above their lowest places. So the molecule may decompose nearly as fast as it crosses that top.", "Its reaction energy is that of a lower form of the product, to which no way was calculated.", "The layer is crowded, in that its weakest molecule gains 1.0 eV less than a lone one in r²SCAN+rVV10. Any one molecule's loss can relieve that, so a fast loss may only thin the layer.", "Some states of C₄H₉S* → C₄H₈ + SH* were found at another of the layer's molecules than its first path, so the atoms that are listed for those may be a bystander's."]}}, "loss_by_H₂": {"equation": "C₄H₉S* + H₂ → BuSH + H*", "doubts": ["Some of these results are doubtful; see the notes after them."], "note": "In r²SCAN+rVV10 its top is crossed far faster than this, and the rate is set by the escape of what leaves.", "reaction_energy_with_the_by_product_adsorbed_eV": {"r²SCAN+rVV10": 0.46, "rev-vdW-DF2": 0.58, "optB88-vdW": 0.65, "spread": "0.19 eV (41%)"}, "reaction_energy_with_the_by_product_in_the_gas_eV": {"r²SCAN+rVV10": 1.57, "rev-vdW-DF2": 1.49, "optB88-vdW": 1.74, "spread": "0.25 eV (16%)"}, "vibrations": "calculated", "log10_rate_per_molecule_per_second": {"r²SCAN+rVV10": [-9.5, -5.2, -2.9], "rev-vdW-DF2": [-7.8, -4.5, -2.4], "optB88-vdW": [-10.8, -6.9, -4.3], "spread": [3.0, 2.4, 1.9]}, "notes_on_the_results": {"doubts": ["Another proposed path, which might be lower, came to nothing in DFT.", "A stretch of its way has no located saddle, and a higher one may lie there.", "Its saddle is very loose, or another motion's.", "This is of H₂'s binding. No bound state of the whole molecule was found.", "The layer is crowded, in that its weakest molecule gains 1.0 eV less than a lone one in r²SCAN+rVV10. Any one molecule's loss can relieve that, so a fast loss may only thin the layer."]}}}, "fluorinated HfO₂": {"form": "a layer of C₄H₉S from BuSH, held by S–Hf bonds, in place of some of the face's F (BuSH + F* → C₄H₉S* + HF)", "doubts": ["Some of these results are doubtful; see the notes after them."], "molecules_in_the_cell": 5, "molecules_per_nm2": 4.2, "height_Å": 4.4, "bonds_to_the_face": {"S–Hf": {"for_each_molecule": 1.8, "mean_Å": 2.61}}, "share_of_the_face_hidden_from_above": 0.96, "widest_opening_from_above_Å": 1.1, "widest_opening_with_one_missing_Å": 3.6, "energy_of_adding_the_first_eV": {"r²SCAN+rVV10": 0.01, "rev-vdW-DF2": 0.11, "optB88-vdW": -0.01, "HSE06-D3(BJ)": -0.28, "ωB97M-V": 0.0, "spread": "0.39 eV"}, "loss_by_heat": {"equation": "C₄H₉S* → C₄H₈ + S* + H*", "doubts": ["Some of these results are doubtful; see the notes after them."], "reaction_energy_with_the_by_product_in_the_gas_eV": {"r²SCAN+rVV10": 1.72, "rev-vdW-DF2": 1.67, "optB88-vdW": 1.88, "HSE06-D3(BJ)": 1.85, "ωB97M-V": 1.86, "spread": "0.21 eV (12%)"}, "vibrations": "calculated", "log10_rate_per_molecule_per_second": {"r²SCAN+rVV10": [-12.7, -7.7, -4.4], "rev-vdW-DF2": [-11.2, -6.5, -3.4], "optB88-vdW": [-11.5, -6.8, -3.6], "HSE06-D3(BJ)": [-14.2, -8.9, -5.4], "ωB97M-V": [-17.3, -11.5, -7.5], "spread": [6.1, 5.0, 4.1]}, "notes_on_the_results": {"doubts": ["The layer is crowded, in that its weakest molecule gains 0.7 eV less than a lone one in r²SCAN+rVV10. Any one molecule's loss can relieve that, so a fast loss may only thin the layer."]}}, "notes_on_the_results": {"doubts": ["By r²SCAN+rVV10 this form wouldn't be taken up in 100 s at 100 Pa and then stay for a second, between 100 and 300 °C, so the layer may not form.", "At 200 °C, with the inhibitor at 100 Pa and what it gives off at 0.1 Pa, this layer's free energy is about 2.4 eV a cell above that of the clean face, by r²SCAN+rVV10 and a lone molecule's thermal terms. So it would fill only with more of the inhibitor, or less of that gas.", "Its first molecule's energy is +0.01 eV in r²SCAN+rVV10, where the separate calculation of its reactions on the clean face gave +0.52, at another site or in another pose or cell."]}}}, "precursor_on_a_full_layer": {"Ru(0001)": {"note": "These take the layer as given, though r²SCAN+rVV10 doesn't show it to stay at 150 or 250 or 350 °C.", "cell": "1.57 nm², with 226 atoms in the slab and its layer, 2×2 k-points and a cutoff of 540 eV", "whole_molecule": {"held_by": "no bond or hydrogen bond, going by distances", "shortest_distances_Å": {"its C to an inhibitor's H": 2.79}, "height_of_its_Ru_above_the_undisturbed_layer's_highest_heavy_atom_Å": 3.1, "bader_charge_of_the_bound_molecule_e": -0.01, "binding_energy_eV": {"r²SCAN+rVV10": -0.4, "rev-vdW-DF2": -0.31, "optB88-vdW": -0.5, "spread": "0.19 eV (48%)"}, "vibrations": "estimated", "desorption": {"log10_rate_constant_per_second": {"r²SCAN+rVV10": ["at once", "at once", "at once"], "rev-vdW-DF2": ["at once", "at once", "at once"], "optB88-vdW": [12.9, "at once", "at once"]}}}}, "fluorinated HfO₂": {"note": "These take the layer as given, though r²SCAN+rVV10 doesn't show it to stay at 150 or 250 or 350 °C.", "cell": "1.19 nm², with 162 atoms in the slab and its layer, 1×1 k-points and a cutoff of 570 eV", "whole_molecule": {"held_by": "no bond or hydrogen bond, going by distances", "shortest_distances_Å": {"its H to an inhibitor's H": 2.26}, "height_of_its_Ru_above_the_undisturbed_layer's_highest_heavy_atom_Å": 0.5, "bader_charge_of_the_bound_molecule_e": -0.01, "binding_energy_eV": {"r²SCAN+rVV10": -0.69, "rev-vdW-DF2": -0.6, "optB88-vdW": -0.88, "HSE06-D3(BJ)": -0.69, "ωB97M-V": -0.76, "spread": "0.28 eV (41%)"}, "vibrations": "estimated", "desorption": {"log10_prefactor_per_second_at_250_C": 17.6, "log10_rate_constant_per_second": {"r²SCAN+rVV10": [10.7, 12.0, 12.9], "rev-vdW-DF2": [11.7, 12.8, "at once"], "optB88-vdW": [8.4, 10.2, 11.4], "HSE06-D3(BJ)": [10.7, 12.0, 12.9], "ωB97M-V": [9.8, 11.3, 12.3], "spread": [3.3, 2.6, null]}}}, "fastest_reaction_by_r²SCAN+rVV10_at_250_C": {"equation": "[C₄H₉S]* + Ru(tmm)(CO)₃ → [C₄H₉S]Ru(tmm)(CO)₂* + CO, where the inhibitor's group is in square brackets", "doubts": ["Some of these results are doubtful; see the notes after them."], "sort": "an attack at a lone pair of the inhibitor's S", "lengths_at_its_top_Å": {"Ru–C, parting": 2.91, "Ru–S, forming": 3.16}, "reaction_energy_with_the_by_product_in_the_gas_eV": {"r²SCAN+rVV10": 1.43, "rev-vdW-DF2": 1.57, "optB88-vdW": 1.25, "HSE06-D3(BJ)": 1.4, "ωB97M-V": 1.09, "spread": "0.48 eV (34%)"}, "desorption_barrier_of_the_by_product_eV": {"r²SCAN+rVV10": 0.18, "rev-vdW-DF2": 0.17, "optB88-vdW": 0.25, "HSE06-D3(BJ)": 0.18, "ωB97M-V": 0.19, "spread": "0.08 eV (44%)"}, "vibrations": "estimated", "log10_prefactor_per_second_at_250_C": 12.2, "notes_on_the_results": {"doubts": ["Its saddle wasn't followed down to the reactants and the products."]}}, "other_reactions": [{"equation": "Ru(tmm)(CO)₃ → Ru(tmm)(CO)₂* + CO", "doubts": ["Its way in between the inhibitors wasn't followed all the way from the gas, and may have a higher point.", "Its by-product was started where a simple model of dispersion holds it well, so it may bind more strongly elsewhere on the surface.", "Some of these results are doubtful; see the notes after them."], "r²SCAN+rVV10": {"reaction_energy_with_the_by_product_in_the_gas_eV": 2.41}, "notes_on_the_results": {"doubts": ["Its saddle wasn't followed down to the reactants and the products.", "The search drew one of the face's own F atoms 3.6 Å up, and the energies include that. No barrier to that was calculated.", "The search drew one of the face's own F atoms 3.6 Å up in the products, and the energies include that. No barrier to that was calculated.", "Other bonds changed too, or an inhibitor was pushed up, and the energies include that."]}}]}}, "precursor_on_a_layer_with_one_molecule_missing": {"Ru(0001)": {"note": "These take the layer as given, though r²SCAN+rVV10 doesn't show it to stay at 150 or 250 or 350 °C.", "cell": "1.57 nm², with 212 atoms in the slab and its layer, 2×2 k-points and a cutoff of 540 eV", "not_searched": ["The products of scission of its Ru–CO bond didn't keep their bonds as DFT relaxed them."], "whole_molecule": {"held_by": "no bond or hydrogen bond, going by distances", "shortest_distances_Å": {"its H to an inhibitor's H": 2.17}, "height_of_its_Ru_above_the_undisturbed_layer's_highest_heavy_atom_Å": 2.1, "bader_charge_of_the_bound_molecule_e": -0.01, "binding_energy_eV": {"r²SCAN+rVV10": -0.52, "rev-vdW-DF2": -0.46, "optB88-vdW": -0.69, "spread": "0.23 eV (44%)"}, "vibrations": "estimated", "desorption": {"log10_rate_constant_per_second": {"r²SCAN+rVV10": [12.7, "at once", "at once"], "rev-vdW-DF2": ["at once", "at once", "at once"], "optB88-vdW": [10.6, 12.0, 12.8]}}}, "fastest_reaction_by_r²SCAN+rVV10_at_250_C": {"equation": "Ru(tmm)(CO)₃ → C₇H₅O₃Ru* + H*, by C–H scission", "doubts": ["Some of these results are doubtful; see the notes after them."], "sort": "scission of one of its C–H bonds", "lengths_at_its_top_Å": {"C–H, parting": 1.51}, "reaction_energy_eV": {"r²SCAN+rVV10": -0.26, "rev-vdW-DF2": 0.15, "optB88-vdW": -0.02, "spread": "0.41 eV (158%)"}, "vibrations": "estimated", "log10_prefactor_per_second_at_250_C": 11.2, "notes_on_the_results": {"doubts": ["By r²SCAN+rVV10 at 250 °C its H could return within a second, so its rate holds only if that H is carried off.", "Its saddle wasn't followed down to the reactants and the products."]}}, "other_reactions": [{"doubts": ["Some of these results are doubtful; see the notes after them."], "r²SCAN+rVV10": {"reaction_energy_with_the_by_product_in_the_gas_eV": 0.19}, "notes_on_the_results": {"doubts": ["Its top is a constrained structure, and no saddle.", "Its top is a structure with its bonds held at the far end of the learned potential's path, which was still rising there.", "The path was still rising at its top, so the true one may be higher, unless that rise was only the springs' strain.", "In the learned potential its products didn't keep the equation's bonds while they lay together on the surface, so only their energy apart is given.", "Other bonds changed too, or an inhibitor was pushed up, and the energies include that."]}}]}, "fluorinated HfO₂": {"note": "These take the layer as given, though r²SCAN+rVV10 doesn't show it to stay at 150 or 250 or 350 °C.", "cell": "1.19 nm², with 149 atoms in the slab and its layer, 1×1 k-points and a cutoff of 570 eV", "whole_molecule": {"held_by": "no bond or hydrogen bond, going by distances", "shortest_distances_Å": {"its O to the face's Hf": 3.16}, "height_of_its_Ru_above_the_undisturbed_layer's_highest_heavy_atom_Å": -0.8, "bader_charge_of_the_bound_molecule_e": -0.01, "binding_energy_eV": {"r²SCAN+rVV10": -0.78, "rev-vdW-DF2": -0.64, "optB88-vdW": -0.95, "HSE06-D3(BJ)": -0.77, "ωB97M-V": -0.85, "spread": "0.31 eV (40%)"}, "vibrations": "estimated", "desorption": {"log10_prefactor_per_second_at_250_C": 17.6, "log10_rate_constant_per_second": {"r²SCAN+rVV10": [9.6, 11.2, 12.2], "rev-vdW-DF2": [11.3, 12.5, "at once"], "optB88-vdW": [7.6, 9.5, 10.8], "HSE06-D3(BJ)": [9.7, 11.2, 12.2], "ωB97M-V": [8.7, 10.4, 11.5], "spread": [3.7, 3.0, null]}}}, "fastest_reaction_by_r²SCAN+rVV10_at_250_C": {"equation": "Ru(tmm)(CO)₃ → Ru(tmm)(CO)₂* + CO", "doubts": ["Its by-product was started where a simple model of dispersion holds it well, so it may bind more strongly elsewhere on the surface."], "sort": "loss of its CO to the gas", "lengths_at_its_top_Å": {"Ru–C, parting": 2.84, "Ru–F, forming": 2.67}, "reaction_energy_with_the_by_product_in_the_gas_eV": {"r²SCAN+rVV10": 0.97, "rev-vdW-DF2": 1.11, "optB88-vdW": 0.77, "HSE06-D3(BJ)": 0.94, "ωB97M-V": 0.64, "spread": "0.47 eV (48%)"}, "desorption_barrier_of_the_by_product_eV": {"r²SCAN+rVV10": 0.16, "rev-vdW-DF2": 0.14, "optB88-vdW": 0.22, "HSE06-D3(BJ)": 0.17, "ωB97M-V": 0.17, "spread": "0.08 eV (50%)"}, "vibrations": "estimated", "log10_prefactor_per_second_at_250_C": 12.9}, "other_reactions": [{"equation": "[C₄H₉S]* + Ru(tmm)(CO)₃ → [C₄H₉S]Ru(tmm)(CO)₂* + CO, where the inhibitor's group is in square brackets", "doubts": ["Some of these results are doubtful; see the notes after them."], "r²SCAN+rVV10": {"reaction_energy_with_the_by_product_in_the_gas_eV": 0.82}, "notes_on_the_results": {"doubts": ["Its saddle wasn't followed down to the reactants and the products."]}}]}}, "comparison": {"about": "These are calculated steps on ideal slabs, and no forecast of whether or where a film grows, even where the methods agree. A rule that we built on such steps called 22 of 50 published cases of selective deposition rightly (44%), where always saying “no selectivity” gets 25. What follows comes from the same states as the rates above. The precursor's uptake is how often an empty site gains it for at least a second. Where the bound molecule stays that long, every collision is assumed to count, less any that a calculated saddle before that state turns back. Otherwise it's the collisions times the chance of its likeliest reaction that leaves its central atom there. It has a range where a product can fall back or carry that atom off, or where the whole molecule, if it ignored its neighbours, would fill most sites but leaves within a second, as the further step that uses that state up takes a second or no time. Where r²SCAN+rVV10 has a by-product leave within that second, its calculated exit is the further step, and gives no range. By our own criterion the inhibitor stays where a lone molecule takes the layer's form within 100 s at 100 Pa, and then can't return to the gas within a second. A form that loses an H to a metal, or an acidic one to a bare metallic nitride's N or a metal's adsorbed O (whose hop to the metal is assumed), stays instead unless it's over 0.2 eV uphill in free energy, with that H adsorbed or gone as H₂ at 0.1 Pa, and always where we lack the H's energy. The layer is then taken to be complete, unless heat removes one of its molecules, or takes one over the top of a scission on a metal (other than a β hydrogen's), within a second, which may only thin it, and the precursor then has no rate. Nor has it where a form that wouldn't last crosses such a top, or loses one of two fragments other than H, sooner than it returns to the gas. Otherwise, where no form stays the surface is taken to be clean, though a few molecules may still break there, and where only another form does, whose layer wasn't calculated, the precursor has no rate. A layer is full by our own cut-off on what a further molecule gains, and a missing molecule's site is as it was before the inhibitor came. Further bonds, cross-links and reactions of a molecule's leftover ligands are left out, and only a few sorts of loss were searched. A form that has given off a by-product is assumed not to return, though on a hydroxylated oxide it might, by taking a neighbouring OH's proton.", "the_inhibitor's_fate": {"Ru(0001)": {"r²SCAN+rVV10": ["thins or decomposes", "thins or decomposes", "thins or decomposes"], "rev-vdW-DF2": ["thins or decomposes", "thins or decomposes", "thins or decomposes"], "optB88-vdW": ["thins or decomposes", "thins or decomposes", "thins or decomposes"]}, "fluorinated HfO₂": {"r²SCAN+rVV10": ["doesn't stay by the paths that were found", "has no known fate (its layer's energies and a lone molecule's disagree)", "has no known fate (its layer's energies and a lone molecule's disagree)"], "rev-vdW-DF2": ["doesn't stay by the paths that were found", "doesn't stay by the paths that were found", "doesn't stay by the paths that were found"], "optB88-vdW": ["doesn't stay by the paths that were found", "doesn't stay by the paths that were found", "doesn't stay by the paths that were found"], "HSE06-D3(BJ)": ["doesn't stay by the paths that were found", "stays but may not fill its layer", "stays but may not fill its layer"], "ωB97M-V": ["doesn't stay by the paths that were found", "has no known fate (its layer's energies and a lone molecule's disagree)", "stays only if its by-product can't return"]}}, "log10_of_the_precursor's_uptake_on_Ru(0001)_over_that_on_fluorinated HfO₂": {"without the inhibitor": {"r²SCAN+rVV10": [13.5, 11.9, 10.8], "rev-vdW-DF2": [16.7, 14.5, 12.9], "optB88-vdW": [12.9, 11.3, 10.3], "spread": [3.8, 3.2, 2.6]}}, "at_250_C": {"the inhibitor": "By r²SCAN+rVV10, on Ru(0001) the inhibitor thins or decomposes, and on fluorinated HfO₂ it has no known fate (its layer's energies and a lone molecule's disagree). On Ru(0001) heat breaks up a better-held molecule of the layer in very roughly 10^-6 s (C₄H₉S* → C₄H₉* + S*, +0.2 eV), though its fragments may rejoin. What that leaves can differ from the calculated gap. On fluorinated HfO₂ the inhibitor would react in about 10^3.4 s, so a longer dose or a slightly lower barrier would leave some of it. By rev-vdW-DF2 and optB88-vdW, on fluorinated HfO₂ it doesn't stay by the paths that were found. By HSE06-D3(BJ), on fluorinated HfO₂ it stays but may not fill its layer.", "without the inhibitor": "By r²SCAN+rVV10, on Ru(0001) the precursor binds by 4.2 eV and stays, and is assumed to be taken up at every collision, which is an upper limit, as any barrier on its way in is left out. On Ru(0001) its bound state already has a bond far longer than in the gas, and so is partly reacted. On fluorinated HfO₂ the precursor is taken up by reacting (Ru(tmm)(CO)₃ → Ru(tmm)(CO)₂* + CO), at about 10^-8 s⁻¹. Its calculated uptake is at least tenfold faster on Ru(0001) by all 3 methods."}}, "run_times": {"about": "Measured hours of all the calculations that this pair draws on, most of which other records share. A card is a GPU.", "programs": ["dft", "dft", "PET-MAD-S 1.6.0", "dft-python", "simple-dftd3 1.7"], "r²SCAN+rVV10": {"core_hours": 2426.53}, "rev-vdW-DF2": {"core_hours": 338.79}, "optB88-vdW": {"core_hours": 338.66}, "HSE06-D3(BJ)": {"core_hours": 215.0}, "ωB97M-V": {"core_hours": 663.7, "card_hours": 0.01}, "searches, and other runs": {"core_hours": 1247.1, "card_hours": 0.36}}}